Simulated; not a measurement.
{"formula": "TaVPt14", "space_group": "P4/mmm", "property": "a calculation that gave no result", "of": {"calculation": "a calculation of field gradients", "settings": {"element": "Pt", "spin_orbit": false}}, "method": {"name": "a calculation of field gradients, for the crystal as relaxed in r²SCAN", "program": "dft"}, "notes": ["The remaining notes are on the crystal's structure and ground state.", "r²SCAN can give a metal moments that are too large, or that the real one lacks, and can choose the wrong order."], "structure": {"cell": {"a": 5.545, "c": 7.929}, "sites": [["Ta", "1a", 0, 0, 0], ["V", "1c", 0.5, 0.5, 0], ["Pt", "1b", 0, 0, 0.5], ["Pt", "1d", 0.5, 0.5, 0.5], ["Pt", "2e", 0, 0.5, 0.5], ["Pt", "2f", 0, 0.5, 0], ["Pt", "8r", 0.2512, 0.2512, 0.241]], "relaxed_in": "r²SCAN", "starting_structure": "a calculated one from the Alexandria database"}, "ground_state": {"method": "r²SCAN", "program": "dft", "energy_above_hull_meV_per_atom": 35, "magnetic_order": "antiferromagnetic"}, "notes_on_the_results": {"notes": ["The electrons settled in another state when they were calculated again."]}, "run_times": {"this_calculation": ["r²SCAN single point with electric field gradients, 6 runs (32 atoms, spin-polarised, 800 eV cutoff): from 4.9 min (128 k-points) to 6.8 min (196 k-points) on 16 vCPUs (Intel Xeon), summing to 34 min."]}}